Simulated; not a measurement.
{"formula": "Ca2MnSbO6", "space_group": "P2_1/m", "property": "band gap", "method": {"name": "HSE06, without phonons or spin–orbit coupling, but for the values that name the coupling", "program": "dft", "known_error": "In our tests on 44 magnetic insulators of 3d metals, HSE06 missed the measured gap, mostly an edge of absorption, by 0.7 eV on average, and was usually too wide."}, "notes": ["Whether the gap is direct is judged in the zone of the magnetic cell, which is twice as large as the crystal's primitive cell and folds its bands.", "That is with the moments along c, and is only an estimate, since a magnet's band edges may be other states in the two methods.", "The remaining notes are on the crystal's structure and ground state.", "A real form can lie above another if it is made at high pressure or temperature. DFT can also misrank two forms, as r²SCAN puts rutile above anatase, and hcp Co above bcc.", "r²SCAN+U can choose the wrong magnetic order, or give one to a crystal that really has none."], "structure": {"cell": {"a": 5.525, "b": 7.615, "c": 5.613, "beta": 93.94}, "sites": [["Ca", "2e", 0.0206, 0.25, 0.56], ["Ca", "2e", 0.5078, 0.25, 0.0389], ["Mn", "2a", 0, 0, 0], ["Sb", "2d", 0.5, 0, 0.5], ["O", "2e", 0.6018, 0.25, 0.4626], ["O", "2e", 0.9193, 0.25, 0.9653], ["O", "4f", 0.198, 0.0474, 0.2965], ["O", "4f", 0.3199, 0.0497, 0.7787]], "relaxed_in": "r²SCAN+U (U = 1.7 eV on Mn)", "starting_structure": "a calculated one from the Materials Project"}, "values": {"band_gap_eV": 2.3, "gap_type": "indirect", "least_direct_gap_eV": 2.49, "band_gap_with_spin_orbit_eV": 2.3, "sizes_of_the_largest_moments_within_atomic_spheres_μB": {"Mn": 3.38}}, "ground_state": {"method": "r²SCAN+U", "program": "dft", "energy_above_hull_meV_per_atom": 14, "band_gap_eV": 0.97, "band_gap_with_spin_orbit_eV": 0.97, "magnetic_order": "antiferromagnetic"}, "notes_on_the_results": {"notes": ["Spin–orbit coupling doesn't change the gap in r²SCAN+U on this structure, and so is taken not to change HSE06's.", "The remaining notes are on the crystal's structure and ground state.", "Another structure of this formula, one from the Materials Project in space group P-1, lies 13 meV per atom below the crystal."]}, "run_times": {"this_property": ["HSE06 single point with band energies (40 atoms, 16 k-points, bands at 1 k-point, spin-polarised): 4.1 min on 32 vCPUs (AMD EPYC)."]}}